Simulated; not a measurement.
{"formula": "BaSn2IF5", "space_group": "Pmma", "property": "Seebeck coefficient against doping and temperature", "of": {"carriers": "electrons"}, "method": {"name": "Boltzmann equation at a constant relaxation time, on r²SCAN's bands with spin–orbit coupling", "program": "The DFT code and BoltzTraP2 26.3.1", "known_error": "In our only tests with gaps over 1 eV in r²SCAN, on three oxides and TiCoSb, whose gaps reach 2.2 eV, it fell short of all 14 measured coefficients, typically by a third. Our checks add no k-points between the lines that a note describes, so a value can occasionally be off by several times what they show, above all where many bands cross near an edge, as in a supercell."}, "notes": ["Each mass is that of one parabolic band with as many electrons and the same conductivity or Seebeck coefficient.", "The values without an axis are for grains of all orientations side by side.", "While one sign of carrier conducts, the coefficient depends on how the relaxation time changes with energy, and not on its length. The second set of values has scattering in proportion to the density of states, which in doped crystals missed measurements by more, nearly always falling short, and sometimes had the wrong sign.", "Doping only moves the Fermi level in the static crystal's bands, which is crude at 10²¹ per cm³. Phonon drag and polarons are left out, and whether the crystal can be so doped or so heated isn't calculated.", "The remaining notes are on the crystal's structure and ground state.", "The gap of a halide in r²SCAN is typically 25 to 35% too narrow, by our tests.", "With spin–orbit coupling a gap in r²SCAN is usually too narrow, so it needn't be nearer the real one than the gap without."], "structure": {"cell": {"a": 9.259, "b": 4.251, "c": 9.384}, "sites": [["Ba", "2e", 0.25, 0, 0.0307], ["Sn", "4j", 0.0386, 0.5, 0.7084], ["I", "2e", 0.25, 0, 0.4233], ["F", "2f", 0.25, 0.5, 0.8372], ["F", "4i", 0.0597, 0, 0.8096], ["F", "4j", 0.0975, 0.5, 0.1159]], "relaxed_in": "r²SCAN", "starting_structure": "a calculated one from the Open Quantum Materials Database"}, "values": {"net_doping_per_cm3": [1e+18, 1e+19, 1e+20, 1e+21], "seebeck_coefficient_microvolt_per_K": {"300 K": [-418, -226, -83, -62], "600 K": [-541, -347, -188, -106], "900 K": [-644, -448, -270, -137]}, "seebeck_coefficient_with_scattering_by_density_of_states_microvolt_per_K": {"300 K": [-370, -181, -40, 3], "600 K": [-458, -262, -86, 3], "900 K": [-524, -327, -141, -21]}, "seebeck_coefficient_by_axis_microvolt_per_K": {"a": {"300 K": [-420, -228, -87, -62], "600 K": [-550, -356, -199, -110], "900 K": [-656, -460, -280, -141]}, "b": {"300 K": [-416, -225, -82, -69], "600 K": [-541, -347, -190, -112], "900 K": [-648, -452, -274, -140]}, "c": {"300 K": [-415, -223, -69, -20], "600 K": [-507, -311, -136, -37], "900 K": [-576, -379, -194, -60]}}, "conductivity_over_relaxation_time_1e18_per_ohm_m_s": {"300 K": [0.055, 0.55, 5.1, 35], "600 K": [0.05, 0.49, 4.5, 32], "900 K": [0.041, 0.41, 3.8, 30]}, "conductivity_over_relaxation_time_by_axis_1e18_per_ohm_m_s": {"a": {"300 K": [0.086, 0.86, 8.2, 64], "600 K": [0.081, 0.8, 7.6, 59], "900 K": [0.07, 0.69, 6.7, 55]}, "b": {"300 K": [0.053, 0.52, 4.8, 33], "600 K": [0.047, 0.46, 4.3, 31], "900 K": [0.039, 0.39, 3.7, 29]}, "c": {"300 K": [0.027, 0.26, 2.3, 6.2], "600 K": [0.021, 0.21, 1.7, 5.5], "900 K": [0.014, 0.14, 1.2, 4.8]}}, "fermi_level_above_the_conduction_band_bottom_eV": {"300 K": [-0.06, 0.01, 0.13, 0.31], "600 K": [-0.18, -0.06, 0.09, 0.3], "900 K": [-0.35, -0.17, 0.02, 0.27]}, "conductivity_mass_in_electron_masses": {"300 K": [0.51, 0.51, 0.55, 0.81], "600 K": [0.57, 0.57, 0.62, 0.88], "900 K": [0.69, 0.69, 0.74, 0.95]}, "seebeck_mass_in_electron_masses": {"300 K": [0.55, 0.56, 0.62, 2.1], "600 K": [0.72, 0.74, 0.93, 1.9], "900 K": [1.1, 1.1, 1.2, 1.8]}, "highest_power_factor_over_relaxation_time_1e10_W_per_m_K2_s": {"300 K": 15, "600 K": 36, "900 K": 55}, "doping_at_that_power_factor_per_cm3": {"300 K": 7e+20, "600 K": 9e+20, "900 K": 1e+21}, "seebeck_coefficient_at_that_power_factor_microvolt_per_K": {"300 K": -77, "600 K": -112, "900 K": -139}, "with_a_coefficient_of_at_least_100_microvolt_per_K": {"highest_power_factor_over_relaxation_time_1e10_W_per_m_K2_s": {"300 K": 3.5}, "doping_at_that_power_factor_per_cm3": {"300 K": 4e+19}, "seebeck_coefficient_at_that_power_factor_microvolt_per_K": {"300 K": -128}}, "gap_of_these_bands_eV": 2.77}, "ground_state": {"method": "r²SCAN", "program": "dft", "energy_above_hull_meV_per_atom": 0, "magnetic_order": "none"}, "notes_on_the_results": {"notes": ["The bands have a gap of 2.77 eV, against a gap of 2.94 eV without spin–orbit coupling.", "Within 0.3 eV of their bottom, the conduction bands have minima at Γ (one valley), at Γ (one valley, 0.25 eV higher), at a point near k = (0.31, 0.5, 0) (2 valleys, 0.25 eV higher) and at the zone-boundary point k = (0, 0.5, 0) (one valley, 0.25 eV higher). Here k is in the reciprocal axes of the conventional cell. Valleys with a barrier of under 15 meV between them count as one. Where two bands cross, the interpolation can make the crossing look like a valley.", "The sums count the calculated bands' states within 1.2 eV of the band edges, with BoltzTraP2's limit on the Fermi function's argument (fd._FD_XMAX) set to 60. For the second set, our script finds the mean squared velocity at each energy in bins of 0.005 meV, on up to eight randomly shifted k-meshes.", "BoltzTraP2 interpolated the bands from 342 k-points that symmetry leaves distinct, and misses further points near the edges by about 1 meV. The crystal's lattice planes lie up to 9.4 Å apart, so each k-point near a band edge was put on a line of 12 across the zone, at right angles to those planes. As a check, the sums were repeated with lines of half as many, and with a Fourier series that is smoother from one line to the next, each time with other random shifts. That changes the given tables of Seebeck coefficients and conductivities by 3% or less, with a coefficient's size taken as at least 86 μV/K and at most 500.", "The highest power factor is sought among the dopings of 10¹⁷ to 10²¹ per cm³ that give the coefficient the carriers' own sign, and leave the Fermi level within 0.5 eV of the gap. At 300 K its coefficient is under 100 μV/K in size, so the carriers' own conduction of heat would leave a poor thermoelectric."]}, "run_times": {"this_property": ["r²SCAN+SOC single point with band energies, 3 runs (18 atoms, 24 k-points): from 29 s (bands at 28 k-points) to 78 s (bands at 73 k-points) on 16 vCPUs, summing to 2.4 min.", "r²SCAN+SOC single point with band energies (18 atoms, 24 k-points, bands at 193 k-points): 7.6 min on 16 vCPUs (Intel Xeon).", "BoltzTraP2, band interpolation and Boltzmann transport, 3 runs (18 atoms, 8 bands): from 9 s to 11 s (both of those: 342 irreducible k-points) on 4 vCPUs (Intel Xeon), summing to 31 s.", "BoltzTraP2, band interpolation and search for valleys (18 atoms, 8 bands, 155 irreducible k-points): 2 s on 4 vCPUs (AMD EPYC).", "Together these used 2.7 vCPU-hours."]}}